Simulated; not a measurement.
{"formula": "KYbS2", "space_group": "R-3m", "property": "lattice thermal conductivity", "of": {"temperature_K": 600}, "method": {"name": "the phonons' Boltzmann equation with three-phonon, four-phonon and isotope scattering but none by electrons or spins, and wave-like tunnelling between branches, on forces from r²SCAN", "program": "The DFT code, phono3py 4.13 and FourPhonon 1.3, with our own scripts for the force constants", "known_error": "In our tests near 300 K, some in PBEsol, crystals that were too anharmonic for this method or had imaginary modes came out at 0.3 to 4 times the measured value."}, "notes": ["The supercells' electrons are smeared by 0.2 eV, which weakens any anomaly that comes from the Fermi surface.", "Wavevectors q are in the reciprocal axes of the conventional cell.", "The values leave out spin–orbit coupling.", "The remaining notes are on the crystal's structure and ground state.", "r²SCAN binds trivalent Yb too weakly, by about 0.6 eV for each Yb atom beyond its usual error, and divalent YbCl₂ by 0.4, in our tests against measurement. It also puts Yb's filled 4f levels too high, which narrows the gap of a compound of divalent Yb or closes it.", "r²SCAN can give a metal moments that are too large, or that the real one lacks, and can choose the wrong order."], "caution": "Some of these results are doubtful; see the notes after them.", "values": {"conductivity_W_per_m_K": null}, "structure": {"cell": {"a": 4.018, "c": 21.696}, "sites": [["K", "3a", 0, 0, 0], ["Yb", "3b", 0, 0, 0.5], ["S", "6c", 0, 0, 0.2327]], "relaxed_in": "r²SCAN", "starting_structure": "a measured one from the Crystallography Open Database"}, "ground_state": {"method": "r²SCAN", "program": "dft", "energy_above_hull_meV_per_atom": 0, "magnetic_order": "antiferromagnetic"}, "notes_on_the_results": {"notes": ["The conductivity isn't settled, since in displacements as large as thermal motion's at 600 K the cubic forces are 30.2% of the harmonic ones, and we trust force constants of the lattice at rest only up to 30%. Its phonons' widths are on average 3.1% of their frequencies. The fitted force constants give no imaginary phonon.", "The solution itself came to 2.98 W/(m K), as a mean over directions. That and the figures below may be far off, and count as no values. In our tests, crystals that were too anharmonic mostly came out at 0.4 to 0.9 times their measured conductivities, but CuI at 4 times. The force constants were fitted to the forces in 40 randomly displaced supercells, without the long-range forces of Born charges, which need a gap.", "By direction, the solution came to 3.76 W/(m K) in the plane of a and b, and 1.42 along c.", "The forces are those of the antiferromagnetic state that was calculated, at 0 K. Its spins then have less symmetry than the crystal, so the fit averages the force constants over their domains, and misses the harmonic forces by 0.7%. Heat that the spins carry is left out, and so is their scattering of phonons. That scattering would lower the lattice's part, above all where the spins are disordered. In r²SCAN the crystal has no gap, or one of under 0.1 eV. Heat that electrons carry, which is most of a good metal's, is left out, and so is their scattering of phonons. In our test, InAs, InSb and black phosphorus, whose calculated gaps are under 0.1 eV, came within 13% of their measured conductivities. Cu, TiC and θ-TaN came within 15% of the lattice's part in published calculations that have that scattering, but W was 4 times as high. Al was about 2 to 3.5 times as high as published even without it. TiN, HfN, TaC and NbC, which were checked for their high values, were 4 to 9 times as high as published lattice parts.", "The heat capacity is 1.61 MJ/(m³ K). In displacements as large as classical thermal motion's, the cubic forces are 30% of the harmonic ones. The strongest bonds set that figure, which says little of a loosely held atom. Over all the modes, most of which carry little heat, the phonons' widths are on average 3.1% of their frequencies, and would be 1.9% without four-phonon scattering. Four-phonon collisions make 20% of the scattering of those that carry the heat.", "Half of the heat is carried by phonons below 64 cm⁻¹, and nine tenths below 95, in a spectrum that reaches 264 and whose widest gap runs from 160 to 190. Half is carried by free paths of over 16 nm, in modes that hold 3.7% of the heat capacity. Half is carried by phonons that are faster than 2.0 km/s, and half by those that live longer than 9.0 ps. These medians follow whichever modes still carry the heat, so more scattering can raise them. Those figures are of the mean over directions. In the worst one, half of the heat is carried by modes that hold 0.24% of the heat capacity, and the carriers' velocities have a median component that way of 1.6 km/s, and their lifetimes a median of 15 ps. In the best, those are 2.6%, 1.5 km/s and 8.7 ps.", "By frequency, in steps of 20 cm⁻¹ from zero, the shares of the heat are 8, 16, 22, 30, 16, 3 and 2%, with 4% above 140. By branch, counted from the lowest at each wavevector, the first 6 carry 31, 31, 30, 2, 2 and 1%, and the other 6 together 3%.", "These are the 8 modes with the largest shares of the heat on this mesh of 3,969 wavevectors, each with its number of equivalent wavevectors, its frequency, speed and lifetime, and their joint share: branch 3 at q = (0, 0, 1/3), ×2, 20 cm⁻¹, 3.9 km/s, 110 ps, 2.6%; branch 1 at q = (0, 1/21, 1/3), ×6, 17 cm⁻¹, 2.6 km/s, 100 ps, 2.4%; branch 3 at q = (1/21, 0, 0), ×6, 20 cm⁻¹, 4.5 km/s, 32 ps, 2.3%; branch 2 at q = (1/21, 0, 1/3), ×6, 17 cm⁻¹, 2.5 km/s, 83 ps, 1.9%; branch 2 at q = (1/21, 0, 0), ×6, 12 cm⁻¹, 2.8 km/s, 38 ps, 1.1%; branch 1 at q = (1/21, 0, 1/3), ×6, 14 cm⁻¹, 2.1 km/s, 57 ps, 0.9%; branch 3 at q = (0, 2/21, 1/3), ×6, 41 cm⁻¹, 3.8 km/s, 18 ps, 0.7%; branch 3 at q = (1/21, 1/21, 0), ×6, 35 cm⁻¹, 4.2 km/s, 13 ps, 0.7%. The modes nearest Γ also stand for the longer waves that the mesh misses, so their shares, and those of the lowest frequencies, depend on the mesh. The four-phonon rates are sampled at random, so the lifetime and share of a mode that is scattered mostly that way can be far off.", "It would be 30% higher without four-phonon scattering, 1% higher with one isotope of each element, and 2% lower by relaxation times, which treat every collision as resisting the flow. Tunnelling between modes gives 3% of it, or 0.08 W/(m K), which is left out of the shares of the heat above. Our own correction for the longest sound waves, which phono3py's mesh samples poorly, gives 5% of the conductivity. In grains of 100 nm, whose walls scatter every phonon, it is 2.35 W/(m K), or 79% as much. That includes 0.08 W/(m K) of tunnelling, which was calculated again with the walls' scattering added to the modes' widths. Of the heat in those grains, tunnelling aside, half is carried below 68 cm⁻¹ and nine tenths below 102, and the lowest three branches carry 90%. With tunnelling, the conductivity within such a grain is 3.08 W/(m K) along a, 3.08 along b and 0.89 along c.", "By the fitted force constants, the lowest optical mode at Γ is 102 cm⁻¹, moving the atoms mostly perpendicular to c, with 80% of its kinetic energy on K and 20% on Yb; and the lowest mode of the waves that double the cell, at q = (0, 0, 3/2), is 40 cm⁻¹, moving the atoms mostly perpendicular to c, with 80% of its kinetic energy on Yb and 20% on S. Under 40 cm⁻¹ the fit can be off by tens of cm⁻¹, and can hide a weak instability. A mode can be low because its atoms are heavy, so these shares needn't show which atom is held most loosely.", "Its harmonic spectrum, by frozen waves, isn't settled, since shifts of the atoms by about 0.003 Å changed the energy or the moments by more than harmonic forces allow. So its stability isn't known, and the same may have spoilt the numbers here.", "The remaining notes are on the crystal's structure and ground state.", "With an open 4f shell on Yb, the crystal may really have a gap: in our tests r²SCAN left none in NaYbS₂, to which HSE06 gave 2.2 eV."]}, "run_times": {"this_property": ["Drawing of randomly displaced supercells: 1 s on 4 vCPUs (AMD EPYC).", "r²SCAN single point, 44 runs (spin-polarised): from 68 s (64 atoms, 9 k-points) to 9.6 min (80 atoms, 36 k-points) on 16 vCPUs (AMD EPYC), summing to 2.0 h.", "phono3py and FourPhonon, phonon Boltzmann transport with three-phonon scattering and randomly sampled four-phonon processes, after a fit of force constants to given forces (4 atoms, 3,969 three-phonon q-points): 3.1 min on 16 vCPUs (Intel Xeon).", "Together these used 33 vCPU-hours."]}}